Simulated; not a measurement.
{"material": "RhGa on AlP(001)", "family": "metallic compounds on III–V and II–VI semiconductors", "design": {"semiconductor": "AlP", "face": "(001)", "contact": "RhGa"}, "name": "RhGa on AlP(001)", "semiconductor": "AlP", "semiconductor_face": "(001)", "contact": "RhGa", "contact_structure": "relaxed from COD 1540930", "contact_space_group": "Pm-3m", "spin": "none, so any magnetic order is left out", "terminating_element": null, "segregated_element": null, "method": "Periodic cells of alternating semiconductor and contact, each with two interfaces and its own orientation of the contact, which takes the strain. The learned potential PET-MAD chose each cell's endings and arrangement. Our DFT code then relaxed all but the semiconductor's middle in r²SCAN (PAW, 480 eV). A barrier joins r²SCAN's Fermi level to the bulk's HSE06 band edges through the electrostatic potential in that middle, with spin–orbit coupling in the valence edge. It and the interface energy are means of the cell's two interfaces. The interface energy is against the bulk semiconductor and the strained contact, whose strain energy is the learned potential's, at the chemical potentials given, and against the pure element for any added atoms. A relaxation has settled once its forces are under 0.12 eV/Å and the next step promises under 0.03 eV, or once they are under 0.35 eV/Å and two steps have gained under 0.03 eV.", "check_against_measurements": {"summary": "This method failed its comparison with measurements on such contacts. Against 47 published barriers of cleanly laid contacts on III–V crystals, nearly all pure metals and two on an antimony-covered face, it was 0.30 eV off (root mean square), and 0.19 eV too low on average. The difference between two contacts on one crystal was 0.22 eV off, which is worse than the 0.17 eV of predicting none, though the difference between two semiconductors under one metal did beat that. These compounds, the ordered alloys and interface energies are unchecked. So these values are this method's, and aren't known to be a real contact's.", "properties": {}}, "notes": ["every interface is clean and at 0 K; the search lets the outer 3 to 4 Å of each crystal mix, which for a reactive metal can take up most or all of the contact, as that may be only 11 Å thick", "the search is short and can miss the lowest arrangement, and the barriers have no image lowering or band bending", "the k-mesh is shifted to leave out the zone's centre, so states at a band's very edge aren't sampled; a negative barrier means that the Fermi level lies in the band, and its size is rough", "VASP supplied the band edges' small steps from the k-mesh to the true extrema, and the spin–orbit shift"], "caution": "Some of these results are doubtful; see the notes after them.", "electron_barrier_eV": 0.81, "hole_barrier_eV": 1.45, "hse06_band_gap_eV": 2.26, "interface_energy_J_per_m2": 1.0, "values_are": "means over the cells", "cells_without_a_result": 0, "barrier_standard_error_eV": 0.08, "barrier_standard_error_is": "from the difference between a cell's two interfaces", "chemical_potentials_against_the_elements_eV": {"Al": -0.75, "P": -0.75, "Rh": -0.73, "Ga": -0.73}, "cells": [{"contact_face": "(100)", "contact_strains_percent": [-4.0, -4.0], "area_angstrom2": 74.9, "formula": "Al43Ga36P41Rh45", "electron_barrier_eV": 0.75, "hole_barrier_eV": 1.51, "interface_energy_J_per_m2": 1.05, "rough_electron_barriers_at_the_semiconductors_upper_and_lower_faces_from_the_field_in_its_middle_eV": [0.93, 0.56], "k_mesh": [4, 4, 1], "largest_force_eV_per_angstrom": 0.119, "relaxation_settled": true, "thickest_mixed_layer_angstrom": 0.0, "contact_atoms": 81, "contact_atoms_over_3.6_angstrom_from_the_semiconductors": 50, "structure_from_the_learned_potential": {"lattice_angstrom": [[3.869, 7.738, 0.0], [-7.738, 3.869, 0.0], [-3.219, -1.25, 36.814]], "species": ["Rh", "Rh", "Rh", "Rh", "Rh", "Rh", "Rh", "Rh", "Rh", "Ga", "Ga", "Ga", "Ga", "Ga", "Ga", "Ga", "Ga", "Ga", "Rh", "Rh", "Rh", "Rh", "Rh", "Rh", "Rh", "Rh", "Rh", "P", "P", "P", "Al", "Al", "Al", "Al", "Al", "Al", "Al", "P", "P", "P", "P", "P", "Al", "Al", "Al", "Al", "Al", "P", "P", "P", "P", "P", "Al", "Al", "Al", "Al", "Al", "P", "P", "P", "P", "P", "Al", "Al", "Al", "Al", "Al", "P", "P", "P", "P", "P", "Al", "Al", "Al", "Al", "Al", "P", "P", "P", "P", "P", "Al", "Al", "Al", "Al", "Al", "P", "P", "P", "P", "P", "Al", "Al", "Al", "Al", "Al", "P", "P", "P", "P", "P", "Al", "Al", "Al", "Al", "Al", "Al", "P", "P", "P", "Rh", "Rh", "Rh", "Rh", "Rh", "Rh", "Rh", "Rh", "Rh", "Ga", "Ga", "Ga", "Ga", "Ga", "Ga", "Ga", "Ga", "Ga", "Rh", "Rh", "Rh", "Rh", "Rh", "Rh", "Rh", "Rh", "Rh", "Ga", "Ga", "Ga", "Ga", "Ga", "Ga", "Ga", "Ga", "Ga", "Rh", "Rh", "Rh", "Rh", "Rh", "Rh", "Rh", "Rh", "Rh", "Ga", "Ga", "Ga", "Ga", "Ga", "Ga", "Ga", "Ga", "Ga"], "cartesian_positions_angstrom": [[2.328, 8.452, -14.595], [-2.811, 11.01, -14.563], [-1.537, 7.182, -14.572], [-0.234, 3.294, -14.558], [-2.846, 4.582, -14.559], [1.066, 5.864, -14.545], [-4.1, 8.442, -14.556], [-5.384, 5.87, -14.521], [-0.264, 9.75, -14.505], [0.433, 1.345, -13.059], [-0.9, 5.247, -13.051], [0.366, 7.811, -12.982], [-2.22, 2.684, -12.98], [-3.47, 6.542, -12.967], [3.024, 6.487, -12.971], [1.744, 3.93, -12.902], [-4.789, 3.914, -12.881], [-2.194, 9.089, -12.881], [-1.518, 0.771, -11.538], [-0.3, 3.325, -11.396], [1.108, 5.91, -11.377], [-2.883, 11.02, -11.278], [-2.864, 4.634, -11.268], [-1.518, 7.103, -11.279], [-5.501, 5.824, -11.171], [-0.241, 9.69, -11.125], [-4.098, 8.439, -11.087], [0.182, 1.357, -10.082], [-0.615, 5.213, -10.103], [-3.665, 6.476, -9.971], [-4.846, 3.78, -9.79], [0.667, 7.827, -9.833], [-2.108, 2.697, -9.733], [-2.181, 9.01, -9.644], [2.312, 5.612, -9.199], [-5.9, 5.97, -8.604], [-2.046, 5.824, -8.372], [1.882, 7.621, -7.736], [-5.688, 3.874, -7.54], [-1.986, 3.67, -7.487], [-1.907, 7.948, -7.451], [1.906, 4.049, -7.444], [0.073, 7.737, -6.172], [-3.86, 3.845, -6.099], [-3.866, 7.76, -6.122], [-0.03, -0.005, -6.265], [-0.042, 3.873, -6.129], [0.0, 9.673, -4.788], [-3.869, 5.804, -4.788], [-3.869, 9.673, -4.788], [0.0, 1.935, -4.788], [0.0, 5.804, -4.788], [1.935, 5.804, -3.42], [-1.935, 1.935, -3.42], [-1.935, 5.804, -3.42], [-1.935, 9.673, -3.42], [-5.804, 5.804, -3.42], [1.935, 7.738, -2.052], [-1.935, 3.869, -2.052], [-1.935, 7.738, -2.052], [-5.804, 3.869, -2.052], [1.935, 3.869, -2.052], [-3.869, 7.738, -0.684], [0.0, 0.0, -0.684], [0.0, 3.869, -0.684], [0.0, 7.738, -0.684], [-3.869, 3.869, -0.684], [-3.869, 9.673, 0.684], [0.0, 1.935, 0.684], [0.0, 5.804, 0.684], [-3.869, 1.935, 0.684], [-3.869, 5.804, 0.684], [-1.935, 5.804, 2.052], [-1.935, 9.673, 2.052], [-5.804, 5.804, 2.052], [1.935, 5.804, 2.052], [-1.935, 1.935, 2.052], [-1.935, 7.738, 3.42], [-5.804, 3.869, 3.42], [1.935, 3.869, 3.42], [1.935, 7.738, 3.42], [-1.935, 3.869, 3.42], [0.0, 3.869, 4.788], [0.0, 7.738, 4.788], [-3.869, 3.869, 4.788], [-3.869, 7.738, 4.788], [0.0, 0.0, 4.788], [-0.024, 5.804, 6.197], [-3.908, 1.916, 6.119], [-3.785, 5.817, 6.164], [-3.89, 9.684, 6.155], [-0.011, 1.931, 6.181], [-5.738, 5.779, 7.464], [-2.012, 1.983, 7.501], [-1.956, 9.624, 7.509], [1.922, 5.805, 7.529], [-1.904, 5.788, 7.669], [-5.521, 3.824, 8.79], [1.827, 7.789, 8.857], [-5.742, 7.714, 8.848], [-2.053, 3.801, 8.995], [-2.044, 7.796, 9.031], [-7.615, 3.959, 9.738], [0.033, 3.628, 10.067], [-4.004, 7.39, 10.461], [-3.847, 3.924, 10.769], [-1.473, 8.87, 11.098], [1.147, 7.902, 11.156], [-6.776, 5.502, 11.364], [-4.184, 10.131, 11.405], [-0.251, 5.391, 11.546], [-4.725, 5.836, 12.313], [-6.054, 3.294, 12.361], [-3.499, 2.074, 12.538], [-0.777, 0.709, 12.684], [0.389, 3.379, 12.698], [-3.428, 8.443, 12.697], [-2.162, 4.653, 12.688], [1.71, 5.946, 12.748], [-0.826, 7.199, 12.811], [-1.566, 2.694, 14.178], [-4.149, 3.988, 14.185], [-5.373, 7.766, 14.215], [-2.85, 6.489, 14.238], [-1.51, 9.208, 14.248], [1.078, 7.904, 14.29], [-6.623, 5.245, 14.293], [-4.043, 10.442, 14.336], [-0.272, 5.252, 14.417], [-3.458, 8.474, 15.828], [-3.464, 2.065, 15.845], [0.41, 3.313, 15.857], [-4.748, 5.888, 15.879], [1.707, 5.909, 15.865], [-0.878, 0.766, 15.873], [-6.022, 3.333, 15.903], [-0.887, 7.218, 15.887], [-2.198, 4.61, 15.918], [-6.682, 5.265, 17.485], [-4.103, 3.968, 17.504], [-1.535, 2.684, 17.467], [-4.101, 10.422, 17.458], [-1.518, 9.138, 17.472], [1.05, 7.858, 17.454], [-5.39, 7.84, 17.444], [-2.816, 6.555, 17.467], [-0.241, 5.267, 17.464], [-6.044, 3.326, 19.082], [-3.46, 2.037, 19.093], [-0.887, 0.749, 19.05], [-3.462, 8.49, 19.03], [-0.881, 7.201, 19.066], [1.698, 5.911, 19.035], [-4.75, 5.914, 19.079], [-2.169, 4.619, 19.09], [0.407, 3.333, 19.036], [-6.695, 5.269, 20.644], [-4.107, 3.978, 20.666], [-1.512, 2.679, 20.665], [-4.113, 10.418, 20.651], [-1.544, 9.134, 20.666], [1.067, 7.837, 20.657], [-5.392, 7.856, 20.639], [-2.82, 6.568, 20.66], [-0.225, 5.26, 20.656]]}, "structure_relaxed_in_r2scan": {"lattice_angstrom": [[3.869, 7.738, 0.0], [-7.738, 3.869, 0.0], [-3.216, -1.255, 36.828]], "species": ["Rh", "Rh", "Rh", "Rh", "Rh", "Rh", "Rh", "Rh", "Rh", "Ga", "Ga", "Ga", "Ga", "Ga", "Ga", "Ga", "Ga", "Ga", "Rh", "Rh", "Rh", "Rh", "Rh", "Rh", "Rh", "Rh", "Rh", "P", "P", "P", "Al", "Al", "Al", "Al", "Al", "Al", "Al", "P", "P", "P", "P", "P", "Al", "Al", "Al", "Al", "Al", "P", "P", "P", "P", "P", "Al", "Al", "Al", "Al", "Al", "P", "P", "P", "P", "P", "Al", "Al", "Al", "Al", "Al", "P", "P", "P", "P", "P", "Al", "Al", "Al", "Al", "Al", "P", "P", "P", "P", "P", "Al", "Al", "Al", "Al", "Al", "P", "P", "P", "P", "P", "Al", "Al", "Al", "Al", "Al", "P", "P", "P", "P", "P", "Al", "Al", "Al", "Al", "Al", "Al", "P", "P", "P", "Rh", "Rh", "Rh", "Rh", "Rh", "Rh", "Rh", "Rh", "Rh", "Ga", "Ga", "Ga", "Ga", "Ga", "Ga", "Ga", "Ga", "Ga", "Rh", "Rh", "Rh", "Rh", "Rh", "Rh", "Rh", "Rh", "Rh", "Ga", "Ga", "Ga", "Ga", "Ga", "Ga", "Ga", "Ga", "Ga", "Rh", "Rh", "Rh", "Rh", "Rh", "Rh", "Rh", "Rh", "Rh", "Ga", "Ga", "Ga", "Ga", "Ga", "Ga", "Ga", "Ga", "Ga"], "cartesian_positions_angstrom": [[2.33, 8.448, -14.603], [-2.82, 11.015, -14.573], [-1.543, 7.186, -14.562], [-0.238, 3.292, -14.554], [-2.852, 4.59, -14.539], [1.067, 5.864, -14.534], [-4.09, 8.443, -14.558], [-5.388, 5.869, -14.577], [-0.273, 9.753, -14.481], [0.457, 1.347, -13.061], [-0.904, 5.257, -13.058], [0.356, 7.813, -12.988], [-2.222, 2.675, -12.999], [-3.49, 6.548, -12.962], [3.039, 6.477, -12.967], [1.756, 3.912, -12.919], [-4.818, 3.924, -12.876], [-2.203, 9.097, -12.874], [-1.514, 0.77, -11.563], [-0.302, 3.316, -11.429], [1.107, 5.915, -11.4], [-2.888, 11.027, -11.238], [-2.852, 4.639, -11.32], [-1.513, 7.097, -11.244], [-5.51, 5.83, -11.106], [-0.251, 9.688, -11.116], [-4.099, 8.449, -11.061], [0.168, 1.348, -10.092], [-0.619, 5.202, -10.131], [-3.627, 6.481, -9.981], [-4.81, 3.793, -9.792], [0.674, 7.832, -9.842], [-2.118, 2.706, -9.748], [-2.177, 9.034, -9.627], [2.314, 5.608, -9.204], [-5.931, 5.96, -8.591], [-2.025, 5.828, -8.38], [1.889, 7.612, -7.733], [-5.706, 3.86, -7.541], [-1.988, 3.675, -7.492], [-1.903, 7.947, -7.439], [1.904, 4.042, -7.445], [0.078, 7.735, -6.177], [-3.869, 3.845, -6.11], [-3.865, 7.756, -6.126], [-0.035, -0.0, -6.271], [-0.044, 3.874, -6.136], [0.0, 9.673, -4.788], [-3.869, 5.804, -4.788], [-3.869, 9.673, -4.788], [0.0, 1.935, -4.788], [0.0, 5.804, -4.788], [1.935, 5.804, -3.42], [-1.935, 1.935, -3.42], [-1.935, 5.804, -3.42], [-1.935, 9.673, -3.42], [-5.804, 5.804, -3.42], [1.935, 7.738, -2.052], [-1.935, 3.869, -2.052], [-1.935, 7.738, -2.052], [-5.804, 3.869, -2.052], [1.935, 3.869, -2.052], [-3.869, 7.738, -0.684], [0.0, 0.0, -0.684], [0.0, 3.869, -0.684], [0.0, 7.738, -0.684], [-3.869, 3.869, -0.684], [-3.869, 9.673, 0.684], [0.0, 1.935, 0.684], [0.0, 5.804, 0.684], [-3.869, 1.935, 0.684], [-3.869, 5.804, 0.684], [-1.935, 5.804, 2.052], [-1.935, 9.673, 2.052], [-5.804, 5.804, 2.052], [1.935, 5.804, 2.052], [-1.935, 1.935, 2.052], [-1.935, 7.738, 3.42], [-5.804, 3.869, 3.42], [1.935, 3.869, 3.42], [1.935, 7.738, 3.42], [-1.935, 3.869, 3.42], [0.0, 3.869, 4.788], [0.0, 7.738, 4.788], [-3.869, 3.869, 4.788], [-3.869, 7.738, 4.788], [0.0, 0.0, 4.788], [-0.016, 5.804, 6.196], [-3.9, 1.913, 6.111], [-3.774, 5.818, 6.156], [-3.89, 9.683, 6.151], [-0.01, 1.933, 6.178], [-5.729, 5.788, 7.456], [-2.011, 1.983, 7.506], [-1.95, 9.608, 7.499], [1.929, 5.807, 7.545], [-1.895, 5.79, 7.672], [-5.493, 3.818, 8.75], [1.859, 7.798, 8.871], [-5.739, 7.711, 8.857], [-2.048, 3.805, 8.993], [-2.043, 7.79, 9.034], [-7.568, 3.93, 9.723], [0.03, 3.634, 10.067], [-4.0, 7.365, 10.462], [-3.861, 3.914, 10.742], [-1.488, 8.876, 11.109], [1.161, 7.922, 11.171], [-6.796, 5.48, 11.361], [-4.21, 10.157, 11.422], [-0.266, 5.388, 11.551], [-4.733, 5.828, 12.303], [-6.075, 3.306, 12.294], [-3.508, 2.088, 12.523], [-0.78, 0.694, 12.73], [0.376, 3.371, 12.684], [-3.438, 8.452, 12.693], [-2.175, 4.65, 12.634], [1.68, 5.944, 12.763], [-0.83, 7.201, 12.798], [-1.578, 2.71, 14.168], [-4.174, 3.989, 14.176], [-5.393, 7.763, 14.216], [-2.856, 6.476, 14.207], [-1.515, 9.225, 14.228], [1.06, 7.903, 14.297], [-6.63, 5.246, 14.299], [-4.043, 10.443, 14.336], [-0.284, 5.25, 14.412], [-3.456, 8.465, 15.775], [-3.469, 2.072, 15.823], [0.398, 3.315, 15.862], [-4.746, 5.888, 15.858], [1.706, 5.908, 15.855], [-0.887, 0.773, 15.871], [-6.032, 3.329, 15.917], [-0.899, 7.219, 15.89], [-2.206, 4.613, 15.904], [-6.67, 5.258, 17.483], [-4.108, 3.966, 17.513], [-1.554, 2.695, 17.473], [-4.095, 10.42, 17.449], [-1.518, 9.148, 17.474], [1.038, 7.867, 17.448], [-5.389, 7.834, 17.424], [-2.818, 6.542, 17.468], [-0.262, 5.267, 17.461], [-6.047, 3.322, 19.12], [-3.467, 2.04, 19.13], [-0.889, 0.754, 19.012], [-3.461, 8.484, 18.99], [-0.886, 7.206, 19.07], [1.699, 5.907, 18.979], [-4.747, 5.92, 19.082], [-2.174, 4.62, 19.129], [0.407, 3.334, 19.009], [-6.695, 5.278, 20.634], [-4.117, 3.988, 20.682], [-1.503, 2.675, 20.665], [-4.127, 10.4, 20.639], [-1.56, 9.126, 20.679], [1.073, 7.822, 20.639], [-5.391, 7.866, 20.629], [-2.832, 6.578, 20.67], [-0.211, 5.255, 20.643]]}}, {"contact_face": "(100)", "contact_strains_percent": [1.9, 1.9], "area_angstrom2": 74.9, "formula": "Al49Ga32P40Rh40", "electron_barrier_eV": 0.94, "hole_barrier_eV": 1.32, "interface_energy_J_per_m2": 1.02, "rough_electron_barriers_at_the_semiconductors_upper_and_lower_faces_from_the_field_in_its_middle_eV": [1.05, 0.83], "k_mesh": [4, 4, 1], "largest_force_eV_per_angstrom": 0.115, "relaxation_settled": true, "thickest_mixed_layer_angstrom": 0.0, "contact_atoms": 72, "contact_atoms_over_3.6_angstrom_from_the_semiconductors": 42, "structure_from_the_learned_potential": {"lattice_angstrom": [[3.869, 7.738, 0.0], [-7.738, 3.869, 0.0], [0.729, 3.634, 37.456]], "species": ["Rh", "Rh", "Rh", "Rh", "Rh", "Rh", "Rh", "Rh", "Ga", "Ga", "Ga", "Ga", "Ga", "Ga", "Ga", "Ga", "Rh", "Rh", "Rh", "Rh", "Rh", "Rh", "Rh", "Rh", "Al", "Al", "Al", "Al", "Al", "Al", "Al", "P", "P", "P", "P", "P", "Al", "Al", "Al", "Al", "Al", "P", "P", "P", "P", "P", "Al", "Al", "Al", "Al", "Al", "P", "P", "P", "P", "P", "Al", "Al", "Al", "Al", "Al", "P", "P", "P", "P", "P", "Al", "Al", "Al", "Al", "Al", "P", "P", "P", "P", "P", "Al", "Al", "Al", "Al", "Al", "P", "P", "P", "P", "P", "Al", "Al", "Al", "Al", "Al", "P", "P", "P", "P", "P", "Al", "Al", "Al", "Al", "Al", "P", "P", "P", "P", "P", "Al", "Al", "Al", "Al", "Al", "Al", "Al", "Rh", "Rh", "Rh", "Rh", "Rh", "Rh", "Rh", "Rh", "Ga", "Ga", "Ga", "Ga", "Ga", "Ga", "Ga", "Ga", "Rh", "Rh", "Rh", "Rh", "Rh", "Rh", "Rh", "Rh", "Ga", "Ga", "Ga", "Ga", "Ga", "Ga", "Ga", "Ga", "Rh", "Rh", "Rh", "Rh", "Rh", "Rh", "Rh", "Rh", "Ga", "Ga", "Ga", "Ga", "Ga", "Ga", "Ga", "Ga"], "cartesian_positions_angstrom": [[-3.155, 7.638, -16.499], [-1.224, 1.808, -16.476], [-5.117, 3.766, -16.443], [-6.048, 6.664, -16.457], [-2.189, 4.708, -16.466], [-0.237, 8.592, -16.486], [0.75, 5.69, -16.466], [-4.135, 10.532, -16.38], [-2.225, 9.593, -14.978], [-1.2, 6.586, -15.013], [-0.233, 3.726, -14.938], [-7.063, 4.74, -14.909], [-3.175, 2.765, -14.895], [-4.111, 5.668, -14.859], [1.747, 7.588, -14.882], [-5.066, 8.643, -14.842], [-3.063, 7.642, -13.605], [-5.189, 3.737, -13.52], [-2.131, 4.61, -13.499], [-0.296, 8.508, -13.589], [-1.214, 1.766, -13.507], [-6.047, 6.729, -13.479], [0.688, 5.701, -13.501], [-4.244, 10.519, -12.892], [-1.333, 6.564, -12.192], [-2.04, 9.539, -12.108], [-6.978, 4.819, -12.062], [1.395, 7.724, -11.966], [-0.174, 3.762, -11.893], [-3.614, 3.926, -11.62], [-4.463, 7.451, -11.625], [-3.994, 9.595, -10.536], [0.016, 5.786, -10.358], [0.106, 9.559, -10.42], [-3.881, 5.734, -10.093], [0.01, 2.045, -10.136], [-1.927, 9.639, -9.034], [1.941, 5.844, -8.938], [-1.886, 5.808, -8.857], [-1.956, 1.917, -8.853], [-5.816, 5.82, -8.778], [-1.927, 7.774, -7.559], [-5.825, 3.801, -7.564], [-1.934, 3.866, -7.508], [1.933, 7.724, -7.514], [1.951, 3.934, -7.51], [-0.007, 7.742, -6.151], [-3.889, 3.862, -6.16], [-3.852, 7.753, -6.151], [0.006, -0.015, -6.151], [0.005, 3.876, -6.145], [0.0, 9.673, -4.788], [-3.869, 5.804, -4.788], [-3.869, 9.673, -4.788], [0.0, 1.935, -4.788], [0.0, 5.804, -4.788], [1.935, 5.804, -3.42], [-1.935, 1.935, -3.42], [-1.935, 5.804, -3.42], [-1.935, 9.673, -3.42], [-5.804, 5.804, -3.42], [1.935, 7.738, -2.052], [-1.935, 3.869, -2.052], [-1.935, 7.738, -2.052], [-5.804, 3.869, -2.052], [1.935, 3.869, -2.052], [-3.869, 7.738, -0.684], [0.0, 0.0, -0.684], [0.0, 3.869, -0.684], [0.0, 7.738, -0.684], [-3.869, 3.869, -0.684], [-3.869, 9.673, 0.684], [0.0, 1.935, 0.684], [0.0, 5.804, 0.684], [-3.869, 1.935, 0.684], [-3.869, 5.804, 0.684], [-1.935, 5.804, 2.052], [-1.935, 9.673, 2.052], [-5.804, 5.804, 2.052], [1.935, 5.804, 2.052], [-1.935, 1.935, 2.052], [-1.935, 7.738, 3.42], [-5.804, 3.869, 3.42], [1.935, 3.869, 3.42], [1.935, 7.738, 3.42], [-1.935, 3.869, 3.42], [0.0, 3.869, 4.788], [0.0, 7.738, 4.788], [-3.869, 3.869, 4.788], [-3.869, 7.738, 4.788], [0.0, 0.0, 4.788], [-0.006, 5.808, 6.16], [-3.951, 1.928, 6.142], [-3.916, 5.799, 6.177], [-3.827, 9.679, 6.126], [0.07, 1.932, 6.2], [-1.967, 1.909, 7.394], [1.98, 5.833, 7.457], [-1.966, 5.838, 7.505], [-1.979, 9.691, 7.616], [-5.763, 5.788, 7.716], [-2.177, 3.811, 8.696], [-5.394, 7.87, 8.822], [1.952, 7.775, 8.791], [-1.747, 7.731, 9.023], [-5.976, 3.781, 9.186], [-3.955, 3.279, 10.348], [0.347, 7.507, 10.541], [-3.553, 8.98, 10.562], [-0.517, 0.603, 10.62], [-1.318, 3.587, 10.809], [1.39, 4.377, 10.848], [-2.48, 6.367, 10.874], [-6.303, 3.416, 11.718], [-2.502, 1.636, 12.074], [2.421, 6.376, 12.107], [-0.421, 5.535, 12.126], [-1.473, 8.361, 12.166], [0.371, 2.525, 12.22], [-4.343, 7.388, 12.307], [-3.279, 4.538, 12.311], [-5.381, 5.364, 13.451], [-0.511, 0.567, 13.539], [-4.39, 2.572, 13.534], [-3.384, 9.375, 13.553], [0.504, 7.432, 13.587], [1.44, 4.468, 13.673], [-1.44, 3.517, 13.684], [-2.385, 6.472, 13.709], [-6.301, 3.516, 14.997], [-2.428, 1.577, 15.118], [-0.47, 5.47, 15.126], [2.421, 6.435, 15.119], [0.486, 2.511, 15.143], [-1.457, 8.392, 15.142], [-3.413, 4.485, 15.174], [-4.368, 7.398, 15.201], [-3.396, 9.325, 16.576], [-2.428, 6.427, 16.605], [0.481, 7.398, 16.584], [1.445, 4.48, 16.601], [-5.328, 5.452, 16.573], [-4.357, 2.559, 16.571], [-1.454, 3.518, 16.588], [-0.492, 0.614, 16.573], [-4.364, 7.393, 18.104], [-3.395, 4.482, 18.066], [-0.488, 5.455, 18.051], [0.477, 2.548, 18.088], [-6.301, 3.517, 18.006], [-1.455, 8.361, 18.066], [-2.418, 1.582, 18.061], [2.413, 6.424, 18.056], [-3.393, 9.327, 19.554], [-2.433, 6.423, 19.554], [0.484, 7.386, 19.548], [1.442, 4.497, 19.553], [-5.323, 5.452, 19.537], [-4.359, 2.549, 19.531], [-1.456, 3.521, 19.542], [-0.482, 0.611, 19.546]]}, "structure_relaxed_in_r2scan": {"lattice_angstrom": [[3.869, 7.738, 0.0], [-7.738, 3.869, 0.0], [0.731, 3.646, 37.484]], "species": ["Rh", "Rh", "Rh", "Rh", "Rh", "Rh", "Rh", "Rh", "Ga", "Ga", "Ga", "Ga", "Ga", "Ga", "Ga", "Ga", "Rh", "Rh", "Rh", "Rh", "Rh", "Rh", "Rh", "Rh", "Al", "Al", "Al", "Al", "Al", "Al", "Al", "P", "P", "P", "P", "P", "Al", "Al", "Al", "Al", "Al", "P", "P", "P", "P", "P", "Al", "Al", "Al", "Al", "Al", "P", "P", "P", "P", "P", "Al", "Al", "Al", "Al", "Al", "P", "P", "P", "P", "P", "Al", "Al", "Al", "Al", "Al", "P", "P", "P", "P", "P", "Al", "Al", "Al", "Al", "Al", "P", "P", "P", "P", "P", "Al", "Al", "Al", "Al", "Al", "P", "P", "P", "P", "P", "Al", "Al", "Al", "Al", "Al", "P", "P", "P", "P", "P", "Al", "Al", "Al", "Al", "Al", "Al", "Al", "Rh", "Rh", "Rh", "Rh", "Rh", "Rh", "Rh", "Rh", "Ga", "Ga", "Ga", "Ga", "Ga", "Ga", "Ga", "Ga", "Rh", "Rh", "Rh", "Rh", "Rh", "Rh", "Rh", "Rh", "Ga", "Ga", "Ga", "Ga", "Ga", "Ga", "Ga", "Ga", "Rh", "Rh", "Rh", "Rh", "Rh", "Rh", "Rh", "Rh", "Ga", "Ga", "Ga", "Ga", "Ga", "Ga", "Ga", "Ga"], "cartesian_positions_angstrom": [[-3.161, 7.624, -16.516], [-1.216, 1.813, -16.504], [-5.114, 3.761, -16.454], [-6.05, 6.648, -16.458], [-2.208, 4.705, -16.462], [-0.245, 8.592, -16.548], [0.748, 5.674, -16.524], [-4.127, 10.52, -16.391], [-2.226, 9.593, -14.994], [-1.201, 6.575, -15.041], [-0.235, 3.731, -14.939], [-7.062, 4.734, -14.91], [-3.176, 2.768, -14.914], [-4.114, 5.665, -14.848], [1.75, 7.596, -14.916], [-5.056, 8.633, -14.864], [-3.05, 7.638, -13.608], [-5.188, 3.73, -13.524], [-2.119, 4.611, -13.487], [-0.311, 8.501, -13.686], [-1.227, 1.772, -13.535], [-6.045, 6.749, -13.482], [0.705, 5.71, -13.581], [-4.256, 10.521, -12.984], [-1.264, 6.573, -12.21], [-2.017, 9.534, -12.146], [-7.008, 4.813, -12.091], [1.356, 7.831, -11.997], [-0.167, 3.798, -11.871], [-3.611, 3.869, -11.616], [-4.45, 7.476, -11.628], [-3.988, 9.609, -10.553], [-0.039, 5.775, -10.308], [0.134, 9.559, -10.337], [-3.893, 5.721, -10.128], [0.027, 2.047, -10.149], [-1.931, 9.629, -9.019], [1.93, 5.848, -8.953], [-1.923, 5.801, -8.84], [-1.921, 1.927, -8.826], [-5.809, 5.817, -8.786], [-1.939, 7.768, -7.545], [-5.827, 3.801, -7.561], [-1.931, 3.867, -7.483], [1.935, 7.719, -7.513], [1.952, 3.934, -7.519], [-0.007, 7.742, -6.158], [-3.891, 3.859, -6.162], [-3.862, 7.753, -6.154], [0.004, -0.016, -6.155], [0.014, 3.877, -6.148], [0.0, 9.673, -4.788], [-3.869, 5.804, -4.788], [-3.869, 9.673, -4.788], [0.0, 1.935, -4.788], [0.0, 5.804, -4.788], [1.935, 5.804, -3.42], [-1.935, 1.935, -3.42], [-1.935, 5.804, -3.42], [-1.935, 9.673, -3.42], [-5.804, 5.804, -3.42], [1.935, 7.738, -2.052], [-1.935, 3.869, -2.052], [-1.935, 7.738, -2.052], [-5.804, 3.869, -2.052], [1.935, 3.869, -2.052], [-3.869, 7.738, -0.684], [0.0, 0.0, -0.684], [0.0, 3.869, -0.684], [0.0, 7.738, -0.684], [-3.869, 3.869, -0.684], [-3.869, 9.673, 0.684], [0.0, 1.935, 0.684], [0.0, 5.804, 0.684], [-3.869, 1.935, 0.684], [-3.869, 5.804, 0.684], [-1.935, 5.804, 2.052], [-1.935, 9.673, 2.052], [-5.804, 5.804, 2.052], [1.935, 5.804, 2.052], [-1.935, 1.935, 2.052], [-1.935, 7.738, 3.42], [-5.804, 3.869, 3.42], [1.935, 3.869, 3.42], [1.935, 7.738, 3.42], [-1.935, 3.869, 3.42], [0.0, 3.869, 4.788], [0.0, 7.738, 4.788], [-3.869, 3.869, 4.788], [-3.869, 7.738, 4.788], [0.0, 0.0, 4.788], [-0.014, 5.806, 6.158], [-3.951, 1.93, 6.137], [-3.921, 5.795, 6.172], [-3.832, 9.68, 6.12], [0.068, 1.931, 6.197], [-1.968, 1.899, 7.391], [1.972, 5.842, 7.451], [-1.977, 5.822, 7.495], [-1.984, 9.684, 7.603], [-5.767, 5.786, 7.711], [-2.195, 3.798, 8.702], [-5.404, 7.878, 8.806], [1.949, 7.777, 8.796], [-1.763, 7.71, 8.984], [-5.982, 3.757, 9.185], [-3.973, 3.244, 10.34], [0.31, 7.522, 10.512], [-3.562, 8.957, 10.535], [-0.513, 0.562, 10.627], [-1.312, 3.585, 10.801], [1.418, 4.381, 10.85], [-2.469, 6.408, 10.882], [-6.291, 3.412, 11.782], [-2.509, 1.642, 12.06], [2.43, 6.377, 12.127], [-0.421, 5.536, 12.117], [-1.451, 8.359, 12.237], [0.377, 2.529, 12.211], [-4.325, 7.405, 12.329], [-3.276, 4.541, 12.279], [-5.374, 5.379, 13.443], [-0.511, 0.579, 13.541], [-4.373, 2.581, 13.536], [-3.38, 9.38, 13.564], [0.518, 7.424, 13.588], [1.448, 4.473, 13.677], [-1.435, 3.521, 13.66], [-2.383, 6.473, 13.715], [-6.287, 3.531, 14.981], [-2.414, 1.588, 15.098], [-0.467, 5.462, 15.112], [2.424, 6.446, 15.136], [0.492, 2.526, 15.148], [-1.444, 8.39, 15.185], [-3.397, 4.491, 15.151], [-4.361, 7.406, 15.216], [-3.39, 9.336, 16.575], [-2.419, 6.428, 16.604], [0.487, 7.398, 16.582], [1.447, 4.487, 16.606], [-5.322, 5.455, 16.56], [-4.348, 2.567, 16.558], [-1.449, 3.526, 16.579], [-0.484, 0.621, 16.565], [-4.36, 7.396, 18.115], [-3.39, 4.486, 18.047], [-0.48, 5.46, 18.058], [0.478, 2.55, 18.095], [-6.291, 3.526, 18.007], [-1.451, 8.365, 18.091], [-2.415, 1.59, 18.043], [2.419, 6.428, 18.076], [-3.394, 9.33, 19.572], [-2.43, 6.43, 19.566], [0.483, 7.394, 19.569], [1.449, 4.498, 19.578], [-5.324, 5.462, 19.551], [-4.355, 2.552, 19.543], [-1.452, 3.529, 19.559], [-0.481, 0.613, 19.562]]}}, {"contact_face": "(110)", "contact_strains_percent": [1.9, -4.0], "area_angstrom2": 74.9, "formula": "Al45Ga42P40Rh45", "electron_barrier_eV": 0.64, "hole_barrier_eV": 1.61, "interface_energy_J_per_m2": 1.06, "rough_electron_barriers_at_the_semiconductors_upper_and_lower_faces_from_the_field_in_its_middle_eV": [0.7, 0.59], "k_mesh": [4, 4, 1], "largest_force_eV_per_angstrom": 0.046, "relaxation_settled": true, "thickest_mixed_layer_angstrom": 2.4, "contact_atoms": 87, "contact_atoms_over_3.6_angstrom_from_the_semiconductors": 56, "structure_from_the_learned_potential": {"lattice_angstrom": [[3.869, 7.738, 0.0], [-7.738, 3.869, 0.0], [1.927, -1.23, 39.112]], "species": ["Ga", "Ga", "Ga", "Ga", "Ga", "Ga", "Rh", "Rh", "Rh", "Rh", "Rh", "Rh", "Rh", "Al", "Ga", "Rh", "Rh", "Ga", "Rh", "Ga", "Ga", "Rh", "Ga", "Rh", "Al", "Ga", "Al", "Al", "Rh", "Al", "P", "P", "P", "P", "P", "Al", "Al", "Al", "Al", "Al", "P", "P", "P", "P", "P", "Al", "Al", "Al", "Al", "Al", "P", "P", "P", "P", "P", "Al", "Al", "Al", "Al", "Al", "P", "P", "P", "P", "P", "Al", "Al", "Al", "Al", "Al", "P", "P", "P", "P", "P", "Al", "Al", "Al", "Al", "Al", "P", "P", "P", "P", "P", "Al", "Al", "Al", "Al", "Al", "P", "P", "P", "P", "P", "Al", "Al", "Al", "Al", "Al", "P", "P", "P", "P", "P", "Al", "Al", "Al", "Al", "Al", "Rh", "Rh", "Rh", "Ga", "Ga", "Ga", "Ga", "Ga", "Ga", "Rh", "Rh", "Rh", "Rh", "Rh", "Rh", "Rh", "Rh", "Rh", "Rh", "Rh", "Ga", "Ga", "Ga", "Ga", "Ga", "Ga", "Rh", "Ga", "Rh", "Ga", "Rh", "Ga", "Rh", "Ga", "Rh", "Ga", "Rh", "Ga", "Rh", "Ga", "Rh", "Ga", "Rh", "Ga", "Rh", "Ga", "Rh", "Ga", "Rh", "Ga", "Rh", "Ga", "Rh", "Ga", "Rh", "Ga", "Rh", "Ga", "Rh", "Ga", "Rh", "Ga"], "cartesian_positions_angstrom": [[-1.317, 3.654, -15.921], [1.329, 2.343, -15.876], [-2.012, 8.8, -15.866], [3.168, 6.262, -15.827], [0.612, 7.536, -15.819], [-3.912, 4.925, -15.775], [-0.989, 1.081, -15.953], [-1.673, 6.189, -15.944], [-6.147, 3.646, -15.899], [0.974, 5.025, -15.932], [-4.246, 7.506, -15.901], [-3.592, 2.344, -15.889], [0.042, 3.055, -13.902], [-2.985, 6.758, -13.815], [0.322, 0.494, -13.799], [-3.342, 9.438, -13.726], [-2.572, 4.149, -13.693], [-0.359, 5.582, -13.724], [-0.81, 8.048, -13.749], [-2.266, 1.712, -13.708], [-4.935, 2.865, -13.679], [-5.166, 5.41, -13.487], [2.201, 4.291, -13.585], [1.891, 7.032, -13.506], [-0.605, 3.731, -11.67], [-3.081, 8.204, -11.567], [0.232, 7.669, -11.596], [3.232, 7.434, -11.506], [-2.02, 5.946, -11.443], [-3.601, 3.954, -11.494], [-4.522, 6.095, -11.19], [-0.231, 1.797, -10.332], [0.168, 5.648, -10.324], [-3.868, 1.944, -10.232], [-3.834, 9.703, -9.982], [-5.895, 5.819, -9.167], [-1.783, 5.849, -8.96], [-1.991, 1.929, -8.806], [-1.853, 9.737, -8.775], [1.918, 5.731, -8.738], [-5.82, 7.611, -7.552], [-1.95, 3.93, -7.551], [-5.755, 3.992, -7.572], [-1.929, 7.73, -7.528], [1.913, 7.719, -7.468], [-0.017, 7.73, -6.119], [-3.86, 3.898, -6.154], [-3.879, 7.717, -6.164], [0.033, 0.014, -6.165], [-0.014, 3.859, -6.16], [0.0, 9.673, -4.788], [-3.869, 5.804, -4.788], [-3.869, 9.673, -4.788], [0.0, 1.935, -4.788], [0.0, 5.804, -4.788], [1.935, 5.804, -3.42], [-1.935, 1.935, -3.42], [-1.935, 5.804, -3.42], [-1.935, 9.673, -3.42], [-5.804, 5.804, -3.42], [1.935, 7.738, -2.052], [-1.935, 3.869, -2.052], [-1.935, 7.738, -2.052], [-5.804, 3.869, -2.052], [1.935, 3.869, -2.052], [-3.869, 7.738, -0.684], [0.0, 0.0, -0.684], [0.0, 3.869, -0.684], [0.0, 7.738, -0.684], [-3.869, 3.869, -0.684], [-3.869, 9.673, 0.684], [0.0, 1.935, 0.684], [0.0, 5.804, 0.684], [-3.869, 1.935, 0.684], [-3.869, 5.804, 0.684], [-1.935, 5.804, 2.052], [-1.935, 9.673, 2.052], [-5.804, 5.804, 2.052], [1.935, 5.804, 2.052], [-1.935, 1.935, 2.052], [-1.935, 7.738, 3.42], [-5.804, 3.869, 3.42], [1.935, 3.869, 3.42], [1.935, 7.738, 3.42], [-1.935, 3.869, 3.42], [0.0, 3.869, 4.788], [0.0, 7.738, 4.788], [-3.869, 3.869, 4.788], [-3.869, 7.738, 4.788], [0.0, 0.0, 4.788], [-0.02, 5.795, 6.153], [-3.845, 1.942, 6.154], [-3.877, 5.798, 6.175], [-3.868, 9.671, 6.17], [0.004, 1.942, 6.175], [-1.901, 9.76, 7.491], [1.906, 5.707, 7.493], [-5.807, 5.802, 7.542], [-1.924, 1.928, 7.543], [-1.943, 5.81, 7.534], [1.844, 7.65, 8.807], [-1.835, 7.817, 8.813], [-5.789, 7.719, 8.94], [-5.828, 3.879, 8.933], [-1.95, 3.877, 8.996], [-3.935, 11.1, 10.19], [-3.796, 8.204, 10.191], [-3.943, 4.311, 10.292], [0.034, 3.448, 10.277], [0.01, 7.736, 10.388], [-1.56, 1.523, 10.489], [-2.275, 6.164, 10.48], [-3.854, 9.649, 12.227], [-5.498, 3.158, 12.441], [1.665, 4.511, 12.44], [-2.941, 1.953, 12.477], [-0.891, 5.719, 12.467], [-3.54, 6.997, 12.503], [-0.294, 0.68, 12.506], [-1.278, 8.302, 12.5], [1.306, 7.111, 12.499], [-3.256, 4.44, 12.612], [-0.566, 3.232, 12.61], [-5.779, 5.768, 12.644], [-4.783, 7.756, 14.664], [-6.794, 3.773, 14.669], [-4.197, 2.518, 14.675], [0.359, 5.14, 14.674], [-1.594, 1.264, 14.703], [-2.243, 6.396, 14.702], [-2.58, 8.986, 14.58], [2.609, 6.411, 14.576], [0.016, 7.696, 14.608], [0.683, 2.537, 14.682], [-4.519, 5.118, 14.681], [-1.914, 3.828, 14.687], [-5.8, 5.738, 16.818], [-3.539, 7.037, 16.796], [-3.864, 9.612, 16.801], [-5.484, 3.161, 16.796], [-0.626, 3.178, 16.824], [1.629, 4.457, 16.793], [1.297, 7.034, 16.785], [-0.317, 0.58, 16.8], [-3.223, 4.448, 16.819], [-0.954, 5.75, 16.8], [-1.279, 8.334, 16.786], [-2.896, 1.874, 16.8], [-6.785, 3.768, 18.943], [-4.515, 5.068, 18.952], [-4.838, 7.656, 18.935], [-2.583, 8.941, 18.936], [-1.623, 1.195, 18.934], [0.639, 2.49, 18.953], [0.321, 5.082, 18.94], [2.568, 6.362, 18.94], [-4.196, 2.494, 18.936], [-1.938, 3.783, 18.947], [-2.26, 6.369, 18.936], [-0.005, 7.654, 18.939], [-3.892, 9.561, 21.073], [-5.496, 3.1, 21.075], [-5.815, 5.687, 21.066], [-3.565, 6.978, 21.079], [1.259, 6.967, 21.099], [-0.355, 0.525, 21.077], [-0.678, 3.09, 21.07], [1.595, 4.392, 21.07], [-1.314, 8.27, 21.083], [-2.921, 1.805, 21.084], [-3.24, 4.379, 21.088], [-1.0, 5.685, 21.081]]}, "structure_relaxed_in_r2scan": {"lattice_angstrom": [[3.869, 7.738, 0.0], [-7.738, 3.869, 0.0], [1.94, -1.199, 39.11]], "species": ["Ga", "Ga", "Ga", "Ga", "Ga", "Ga", "Rh", "Rh", "Rh", "Rh", "Rh", "Rh", "Rh", "Al", "Ga", "Rh", "Rh", "Ga", "Rh", "Ga", "Ga", "Rh", "Ga", "Rh", "Al", "Ga", "Al", "Al", "Rh", "Al", "P", "P", "P", "P", "P", "Al", "Al", "Al", "Al", "Al", "P", "P", "P", "P", "P", "Al", "Al", "Al", "Al", "Al", "P", "P", "P", "P", "P", "Al", "Al", "Al", "Al", "Al", "P", "P", "P", "P", "P", "Al", "Al", "Al", "Al", "Al", "P", "P", "P", "P", "P", "Al", "Al", "Al", "Al", "Al", "P", "P", "P", "P", "P", "Al", "Al", "Al", "Al", "Al", "P", "P", "P", "P", "P", "Al", "Al", "Al", "Al", "Al", "P", "P", "P", "P", "P", "Al", "Al", "Al", "Al", "Al", "Rh", "Rh", "Rh", "Ga", "Ga", "Ga", "Ga", "Ga", "Ga", "Rh", "Rh", "Rh", "Rh", "Rh", "Rh", "Rh", "Rh", "Rh", "Rh", "Rh", "Ga", "Ga", "Ga", "Ga", "Ga", "Ga", "Rh", "Ga", "Rh", "Ga", "Rh", "Ga", "Rh", "Ga", "Rh", "Ga", "Rh", "Ga", "Rh", "Ga", "Rh", "Ga", "Rh", "Ga", "Rh", "Ga", "Rh", "Ga", "Rh", "Ga", "Rh", "Ga", "Rh", "Ga", "Rh", "Ga", "Rh", "Ga", "Rh", "Ga", "Rh", "Ga"], "cartesian_positions_angstrom": [[-1.307, 3.661, -15.917], [1.333, 2.357, -15.868], [-2.003, 8.81, -15.86], [3.179, 6.273, -15.82], [0.616, 7.551, -15.83], [-3.914, 4.941, -15.779], [-0.984, 1.091, -15.95], [-1.668, 6.194, -15.934], [-6.143, 3.663, -15.886], [0.977, 5.043, -15.924], [-4.238, 7.52, -15.889], [-3.581, 2.362, -15.889], [0.042, 3.059, -13.897], [-2.964, 6.776, -13.81], [0.342, 0.5, -13.788], [-3.332, 9.434, -13.728], [-2.562, 4.168, -13.728], [-0.361, 5.588, -13.714], [-0.783, 8.066, -13.774], [-2.26, 1.719, -13.714], [-4.927, 2.872, -13.68], [-5.132, 5.422, -13.49], [2.209, 4.284, -13.615], [1.896, 7.025, -13.554], [-0.581, 3.727, -11.652], [-3.105, 8.188, -11.556], [0.263, 7.641, -11.612], [3.247, 7.424, -11.528], [-2.03, 5.932, -11.437], [-3.592, 3.951, -11.507], [-4.533, 6.074, -11.153], [-0.225, 1.779, -10.328], [0.156, 5.637, -10.308], [-3.878, 1.93, -10.254], [-3.846, 9.701, -9.979], [-5.913, 5.822, -9.149], [-1.797, 5.844, -8.969], [-2.0, 1.921, -8.822], [-1.854, 9.738, -8.788], [1.909, 5.725, -8.746], [-5.825, 7.615, -7.538], [-1.952, 3.919, -7.552], [-5.763, 3.986, -7.565], [-1.934, 7.73, -7.531], [1.908, 7.717, -7.472], [-0.02, 7.729, -6.13], [-3.865, 3.894, -6.161], [-3.879, 7.72, -6.168], [0.026, 0.012, -6.173], [-0.019, 3.861, -6.166], [0.0, 9.673, -4.788], [-3.869, 5.804, -4.788], [-3.869, 9.673, -4.788], [0.0, 1.935, -4.788], [0.0, 5.804, -4.788], [1.935, 5.804, -3.42], [-1.935, 1.935, -3.42], [-1.935, 5.804, -3.42], [-1.935, 9.673, -3.42], [-5.804, 5.804, -3.42], [1.935, 7.738, -2.052], [-1.935, 3.869, -2.052], [-1.935, 7.738, -2.052], [-5.804, 3.869, -2.052], [1.935, 3.869, -2.052], [-3.869, 7.738, -0.684], [0.0, 0.0, -0.684], [0.0, 3.869, -0.684], [0.0, 7.738, -0.684], [-3.869, 3.869, -0.684], [-3.869, 9.673, 0.684], [0.0, 1.935, 0.684], [0.0, 5.804, 0.684], [-3.869, 1.935, 0.684], [-3.869, 5.804, 0.684], [-1.935, 5.804, 2.052], [-1.935, 9.673, 2.052], [-5.804, 5.804, 2.052], [1.935, 5.804, 2.052], [-1.935, 1.935, 2.052], [-1.935, 7.738, 3.42], [-5.804, 3.869, 3.42], [1.935, 3.869, 3.42], [1.935, 7.738, 3.42], [-1.935, 3.869, 3.42], [0.0, 3.869, 4.788], [0.0, 7.738, 4.788], [-3.869, 3.869, 4.788], [-3.869, 7.738, 4.788], [0.0, 0.0, 4.788], [-0.014, 5.799, 6.138], [-3.848, 1.938, 6.14], [-3.887, 5.804, 6.167], [-3.868, 9.671, 6.161], [0.011, 1.934, 6.17], [-1.902, 9.747, 7.492], [1.907, 5.716, 7.496], [-5.808, 5.799, 7.566], [-1.925, 1.9, 7.53], [-1.944, 5.843, 7.514], [1.845, 7.647, 8.817], [-1.839, 7.818, 8.821], [-5.811, 7.731, 8.945], [-5.806, 3.86, 8.939], [-1.944, 3.884, 8.896], [-3.916, 11.087, 10.21], [-3.816, 8.202, 10.211], [-3.87, 4.26, 10.252], [-0.026, 3.46, 10.243], [0.007, 7.713, 10.41], [-1.503, 1.479, 10.522], [-2.333, 6.201, 10.51], [-3.861, 9.638, 12.285], [-5.485, 3.152, 12.441], [1.641, 4.494, 12.448], [-2.951, 1.938, 12.471], [-0.895, 5.712, 12.466], [-3.55, 6.986, 12.535], [-0.303, 0.666, 12.541], [-1.271, 8.312, 12.525], [1.285, 7.075, 12.524], [-3.257, 4.43, 12.595], [-0.584, 3.222, 12.599], [-5.791, 5.755, 12.663], [-4.795, 7.738, 14.677], [-6.799, 3.757, 14.678], [-4.197, 2.526, 14.699], [0.345, 5.109, 14.703], [-1.608, 1.241, 14.714], [-2.246, 6.388, 14.712], [-2.578, 8.97, 14.592], [2.591, 6.399, 14.592], [0.007, 7.686, 14.606], [0.665, 2.527, 14.677], [-4.516, 5.101, 14.675], [-1.924, 3.816, 14.668], [-5.801, 5.734, 16.803], [-3.539, 7.035, 16.792], [-3.868, 9.606, 16.813], [-5.486, 3.155, 16.798], [-0.637, 3.163, 16.828], [1.621, 4.454, 16.8], [1.288, 7.027, 16.793], [-0.322, 0.574, 16.795], [-3.22, 4.448, 16.828], [-0.959, 5.746, 16.804], [-1.278, 8.332, 16.796], [-2.901, 1.868, 16.802], [-6.777, 3.786, 18.936], [-4.511, 5.083, 18.947], [-4.833, 7.665, 18.933], [-2.579, 8.954, 18.938], [-1.623, 1.199, 18.938], [0.641, 2.503, 18.949], [0.329, 5.101, 18.942], [2.572, 6.375, 18.937], [-4.193, 2.502, 18.943], [-1.932, 3.796, 18.944], [-2.252, 6.391, 18.939], [-0.001, 7.664, 18.944], [-3.879, 9.59, 21.063], [-5.484, 3.132, 21.081], [-5.802, 5.72, 21.066], [-3.551, 7.01, 21.086], [1.273, 6.999, 21.1], [-0.342, 0.554, 21.078], [-0.665, 3.122, 21.062], [1.606, 4.422, 21.073], [-1.298, 8.306, 21.091], [-2.908, 1.838, 21.092], [-3.225, 4.417, 21.08], [-0.989, 5.713, 21.088]]}}, {"contact_face": "(210)", "contact_strains_percent": [5.2, -5.9], "area_angstrom2": 59.9, "formula": "Al39Ga26P36Rh32", "electron_barrier_eV": 0.89, "hole_barrier_eV": 1.37, "interface_energy_J_per_m2": 0.9, "rough_electron_barriers_at_the_semiconductors_upper_and_lower_faces_from_the_field_in_its_middle_eV": [0.68, 1.11], "k_mesh": [4, 4, 1], "largest_force_eV_per_angstrom": 0.08, "relaxation_settled": true, "thickest_mixed_layer_angstrom": 0.7, "contact_atoms": 58, "contact_atoms_over_3.6_angstrom_from_the_semiconductors": 31, "structure_from_the_learned_potential": {"lattice_angstrom": [[-7.738, 0.0, 0.0], [-3.869, -7.738, 0.0], [0.78, -3.004, 38.476]], "species": ["Rh", "Rh", "Rh", "Ga", "Ga", "Ga", "Rh", "Rh", "Rh", "Ga", "Ga", "Al", "Rh", "Rh", "Rh", "Al", "Al", "P", "P", "P", "P", "Al", "Al", "Al", "Al", "P", "P", "P", "P", "Al", "Al", "Al", "Al", "P", "P", "P", "P", "Al", "Al", "Al", "Al", "P", "P", "P", "P", "Al", "Al", "Al", "Al", "P", "P", "P", "P", "Al", "Al", "Al", "Al", "P", "P", "P", "P", "Al", "Al", "Al", "Al", "P", "P", "P", "P", "Al", "Al", "Al", "Al", "P", "P", "P", "P", "Al", "Al", "Al", "Al", "P", "P", "P", "P", "Al", "Rh", "Rh", "Al", "Al", "Al", "Rh", "Rh", "Rh", "Ga", "Ga", "Ga", "Rh", "Rh", "Rh", "Ga", "Ga", "Ga", "Rh", "Rh", "Rh", "Ga", "Ga", "Ga", "Rh", "Rh", "Rh", "Ga", "Ga", "Ga", "Rh", "Rh", "Rh", "Ga", "Ga", "Ga", "Rh", "Rh", "Rh", "Ga", "Ga", "Ga", "Rh", "Rh", "Rh", "Ga", "Ga", "Ga"], "cartesian_positions_angstrom": [[-1.549, -1.962, -14.876], [-6.789, -7.123, -14.786], [-8.063, -4.54, -14.854], [-2.857, -4.054, -14.154], [-4.296, -1.443, -14.091], [-9.33, -6.62, -14.06], [-6.807, -0.917, -13.622], [-5.58, -3.557, -13.535], [-4.24, -6.089, -13.436], [-1.562, -0.376, -12.818], [-6.779, -5.535, -12.706], [-7.917, -2.935, -12.448], [-2.808, -2.389, -12.36], [-9.23, -5.071, -12.13], [-4.249, 0.048, -11.873], [-4.18, -4.179, -11.59], [-10.648, -7.658, -11.378], [-7.877, -5.956, -10.344], [-3.856, -1.76, -10.372], [-7.664, -1.891, -10.266], [-3.886, -5.891, -10.086], [-1.912, -1.854, -8.971], [-5.754, -1.986, -8.938], [-5.935, -5.853, -8.914], [-9.664, -5.768, -8.797], [-5.802, -3.903, -7.556], [-5.832, -7.74, -7.505], [-5.788, -0.038, -7.528], [-1.922, -3.79, -7.542], [0.002, -0.002, -6.164], [-3.881, -0.008, -6.139], [-7.732, -3.856, -6.162], [-3.863, -3.873, -6.169], [-3.869, -5.804, -4.788], [-7.738, -5.804, -4.788], [-7.738, -1.935, -4.788], [-3.869, -1.935, -4.788], [-5.804, -1.935, -3.42], [-1.935, -1.935, -3.42], [-5.804, -5.804, -3.42], [-9.673, -5.804, -3.42], [-5.804, 0.0, -2.052], [-1.935, 0.0, -2.052], [-5.804, -3.869, -2.052], [-1.935, -3.869, -2.052], [-3.869, -3.869, -0.684], [-7.738, -3.869, -0.684], [0.0, 0.0, -0.684], [-3.869, 0.0, -0.684], [-3.869, -1.935, 0.684], [-7.738, -1.935, 0.684], [-3.869, -5.804, 0.684], [-7.738, -5.804, 0.684], [-9.673, -5.804, 2.052], [-5.804, -5.804, 2.052], [-5.804, -1.935, 2.052], [-1.935, -1.935, 2.052], [-1.935, -3.869, 3.42], [-5.804, -3.869, 3.42], [-5.804, 0.0, 3.42], [-1.935, 0.0, 3.42], [-7.738, -7.738, 4.788], [-3.869, -7.738, 4.788], [-3.869, -3.869, 4.788], [-7.738, -3.869, 4.788], [-7.753, -5.814, 6.149], [-3.878, -5.811, 6.174], [-3.851, -1.935, 6.171], [-7.736, -1.918, 6.161], [-5.798, -1.908, 7.514], [-5.831, -5.844, 7.517], [-9.671, -5.81, 7.532], [-1.917, -1.912, 7.548], [-5.871, -3.882, 8.825], [-9.611, -3.86, 8.891], [-9.649, -7.735, 8.931], [-5.843, -7.73, 8.982], [-3.915, -3.885, 10.076], [-7.734, -0.02, 10.28], [-7.688, -3.951, 10.338], [-3.893, -0.028, 10.397], [-3.642, -5.742, 11.484], [-3.972, -2.113, 11.622], [-7.665, -1.935, 11.704], [-7.578, -5.702, 11.988], [-1.949, -2.969, 12.401], [-4.385, -0.106, 12.9], [-9.594, -5.364, 13.002], [-5.74, -2.349, 13.362], [-10.876, -7.492, 13.531], [-4.544, -5.0, 13.529], [-6.938, -4.518, 14.022], [-8.245, -1.885, 14.11], [-5.681, -7.075, 14.297], [-3.184, -1.371, 14.737], [-1.956, -3.873, 14.914], [-8.318, -6.473, 14.953], [-5.739, -0.836, 15.489], [-4.557, -3.404, 15.513], [-3.223, -5.963, 15.582], [-7.075, -2.926, 16.12], [-0.598, -0.34, 16.177], [-5.821, -5.496, 16.188], [-1.969, -2.354, 16.859], [-8.406, -4.933, 16.923], [-7.142, -7.541, 16.954], [-9.693, -7.025, 17.56], [-3.275, -4.419, 17.573], [-4.552, -1.873, 17.556], [-4.539, -6.515, 18.236], [-5.861, -3.943, 18.241], [-7.115, -1.362, 18.187], [-7.155, -5.993, 18.931], [-8.449, -3.392, 18.914], [-1.972, -0.828, 18.906], [-9.748, -5.468, 19.601], [-3.272, -2.881, 19.582], [-4.595, -0.32, 19.605], [-4.587, -4.956, 20.26], [-5.886, -2.384, 20.252], [-11.032, -7.546, 20.256], [-7.189, -4.438, 20.929], [-8.471, -1.857, 20.94], [-5.88, -7.026, 20.925], [-2.048, -3.92, 21.654], [-3.322, -1.334, 21.636], [-8.5, -6.505, 21.618], [-4.599, -3.399, 22.242], [-5.919, -0.843, 22.28], [-3.341, -5.995, 22.29], [-7.261, -2.87, 22.96], [-0.785, -0.332, 22.986], [-5.963, -5.489, 22.932]]}, "structure_relaxed_in_r2scan": {"lattice_angstrom": [[-7.738, 0.0, 0.0], [-3.869, -7.738, 0.0], [0.818, -2.987, 38.488]], "species": ["Rh", "Rh", "Rh", "Ga", "Ga", "Ga", "Rh", "Rh", "Rh", "Ga", "Ga", "Al", "Rh", "Rh", "Rh", "Al", "Al", "P", "P", "P", "P", "Al", "Al", "Al", "Al", "P", "P", "P", "P", "Al", "Al", "Al", "Al", "P", "P", "P", "P", "Al", "Al", "Al", "Al", "P", "P", "P", "P", "Al", "Al", "Al", "Al", "P", "P", "P", "P", "Al", "Al", "Al", "Al", "P", "P", "P", "P", "Al", "Al", "Al", "Al", "P", "P", "P", "P", "Al", "Al", "Al", "Al", "P", "P", "P", "P", "Al", "Al", "Al", "Al", "P", "P", "P", "P", "Al", "Rh", "Rh", "Al", "Al", "Al", "Rh", "Rh", "Rh", "Ga", "Ga", "Ga", "Rh", "Rh", "Rh", "Ga", "Ga", "Ga", "Rh", "Rh", "Rh", "Ga", "Ga", "Ga", "Rh", "Rh", "Rh", "Ga", "Ga", "Ga", "Rh", "Rh", "Rh", "Ga", "Ga", "Ga", "Rh", "Rh", "Rh", "Ga", "Ga", "Ga", "Rh", "Rh", "Rh", "Ga", "Ga", "Ga"], "cartesian_positions_angstrom": [[-1.581, -1.971, -14.916], [-6.797, -7.126, -14.803], [-8.082, -4.548, -14.897], [-2.864, -4.058, -14.199], [-4.322, -1.444, -14.108], [-9.34, -6.648, -14.086], [-6.835, -0.945, -13.645], [-5.582, -3.572, -13.546], [-4.21, -6.102, -13.512], [-1.548, -0.392, -12.838], [-6.763, -5.551, -12.735], [-7.895, -2.946, -12.397], [-2.823, -2.403, -12.399], [-9.246, -5.07, -12.188], [-4.233, 0.052, -11.906], [-4.123, -4.266, -11.638], [-10.689, -7.61, -11.412], [-7.912, -5.932, -10.365], [-3.813, -1.741, -10.391], [-7.642, -1.864, -10.261], [-3.899, -5.894, -10.031], [-1.893, -1.843, -8.973], [-5.727, -1.983, -8.949], [-5.961, -5.85, -8.913], [-9.67, -5.77, -8.776], [-5.802, -3.896, -7.558], [-5.834, -7.734, -7.5], [-5.78, -0.045, -7.522], [-1.918, -3.781, -7.541], [0.005, -0.001, -6.17], [-3.879, -0.01, -6.137], [-7.729, -3.852, -6.167], [-3.863, -3.873, -6.176], [-3.869, -5.804, -4.788], [-7.738, -5.804, -4.788], [-7.738, -1.935, -4.788], [-3.869, -1.935, -4.788], [-5.804, -1.935, -3.42], [-1.935, -1.935, -3.42], [-5.804, -5.804, -3.42], [-9.673, -5.804, -3.42], [-5.804, 0.0, -2.052], [-1.935, 0.0, -2.052], [-5.804, -3.869, -2.052], [-1.935, -3.869, -2.052], [-3.869, -3.869, -0.684], [-7.738, -3.869, -0.684], [0.0, 0.0, -0.684], [-3.869, 0.0, -0.684], [-3.869, -1.935, 0.684], [-7.738, -1.935, 0.684], [-3.869, -5.804, 0.684], [-7.738, -5.804, 0.684], [-9.673, -5.804, 2.052], [-5.804, -5.804, 2.052], [-5.804, -1.935, 2.052], [-1.935, -1.935, 2.052], [-1.935, -3.869, 3.42], [-5.804, -3.869, 3.42], [-5.804, 0.0, 3.42], [-1.935, 0.0, 3.42], [-7.738, -7.738, 4.788], [-3.869, -7.738, 4.788], [-3.869, -3.869, 4.788], [-7.738, -3.869, 4.788], [-7.75, -5.815, 6.151], [-3.877, -5.81, 6.174], [-3.852, -1.934, 6.176], [-7.738, -1.92, 6.161], [-5.802, -1.909, 7.523], [-5.83, -5.843, 7.527], [-9.671, -5.81, 7.536], [-1.914, -1.916, 7.56], [-5.88, -3.882, 8.834], [-9.605, -3.866, 8.898], [-9.656, -7.732, 8.932], [-5.841, -7.732, 8.989], [-3.914, -3.887, 10.073], [-7.73, -0.007, 10.297], [-7.698, -3.976, 10.367], [-3.905, -0.041, 10.397], [-3.675, -5.723, 11.514], [-3.993, -2.132, 11.638], [-7.648, -1.94, 11.706], [-7.507, -5.712, 12.016], [-1.941, -2.938, 12.408], [-4.398, -0.103, 12.861], [-9.545, -5.339, 12.974], [-5.766, -2.358, 13.351], [-10.86, -7.475, 13.529], [-4.597, -5.006, 13.533], [-7.003, -4.512, 14.079], [-8.261, -1.869, 14.159], [-5.696, -7.072, 14.314], [-3.2, -1.369, 14.729], [-1.981, -3.882, 14.896], [-8.33, -6.49, 14.937], [-5.749, -0.832, 15.481], [-4.564, -3.408, 15.495], [-3.238, -5.96, 15.569], [-7.066, -2.918, 16.128], [-0.601, -0.323, 16.192], [-5.828, -5.496, 16.197], [-1.96, -2.349, 16.838], [-8.406, -4.94, 16.906], [-7.16, -7.547, 16.953], [-9.696, -7.018, 17.555], [-3.27, -4.41, 17.555], [-4.554, -1.875, 17.538], [-4.528, -6.508, 18.231], [-5.845, -3.938, 18.234], [-7.109, -1.358, 18.192], [-7.148, -5.99, 18.918], [-8.432, -3.392, 18.896], [-1.97, -0.819, 18.891], [-9.738, -5.45, 19.596], [-3.263, -2.866, 19.559], [-4.594, -0.313, 19.601], [-4.567, -4.956, 20.25], [-5.871, -2.381, 20.248], [-11.022, -7.54, 20.258], [-7.165, -4.436, 20.914], [-8.468, -1.858, 20.927], [-5.868, -7.02, 20.91], [-2.036, -3.915, 21.648], [-3.315, -1.329, 21.631], [-8.484, -6.502, 21.602], [-4.574, -3.402, 22.219], [-5.9, -0.844, 22.26], [-3.324, -5.993, 22.279], [-7.226, -2.877, 22.94], [-0.766, -0.323, 22.978], [-5.946, -5.492, 22.933]]}}], "notes_on_the_results": {"notes": ["the chemical potentials given are in the middle of the range that the two crystals allow; the search could add or remove atoms at those, as if from a reservoir, and the interface energy includes what that gained; had the two crystals been their only source, with pure elements left over, the same cells would give about 1.9 J/m², or less if those elements reacted in turn", "in 1 of its 4 cells the two crystals have mixed, so the interface isn't abrupt: the barrier there is that of the mixed layer found, and not of the contact's own crystal and face, and the interface energy includes the heat of that reaction, as far as this thin cell and short search let it go"]}, "run_times": ["structure search with the learned potential PET-MAD, 5 runs (133 to 201 atoms): 522 to 818 s each on 16 vCPUs (AMD EPYC).", "r²SCAN relaxation in our DFT code, 4 runs (133 to 172 atoms): 68 to 163 s each on 16 vCPUs (AMD EPYC).", "r²SCAN single point in our DFT code (165 atoms): 687 s on 16 vCPUs (AMD EPYC).", "r²SCAN single point in our DFT code, 3 runs (133 to 172 atoms): 107 to 489 s each on 16 vCPUs (AMD EPYC, Intel Xeon)."]}